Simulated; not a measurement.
{"formula": "Ca2VN3", "space_group": "Cmc2_1", "property": "lattice thermal conductivity", "of": {"temperature_K": 300}, "method": {"name": "harmonic phonons by finite displacements in r²SCAN", "program": "Our DFT code for the forces and phonopy 4.13 for the interpolation, with our own scripts for the force constants and sums", "known_error": "In our tests of r²SCAN, 11 of 136 crystals with a measured structure had an imaginary mode, and in 7 crystals whose lowest mode was at 20i to 73i cm⁻¹, VASP's lay within 9 cm⁻¹ of it."}, "notes": ["Wavevectors q are in the reciprocal axes of the conventional cell.", "The remaining notes are on the crystal's structure and ground state.", "The gap in r²SCAN is typically 20 to 30% too narrow, by our tests."], "caution": "The crystal's structure or ground state is in some doubt; see the notes after the results.", "structure": {"cell": {"a": 10.998, "b": 6.389, "c": 5.137}, "sites": [["Ca", "8b", 0.1598, 0.1748, 0], ["V", "4a", 0, 0.342, 0.4656], ["N", "4a", 0, 0.3947, 0.1184], ["N", "8b", 0.1363, 0.1962, 0.5207]], "relaxed_in": "r²SCAN", "starting_structure": "a guess, made by putting other elements into another crystal's structure, and relaxing or resizing it with learned potentials"}, "values": {"conductivity_W_per_m_K": null}, "ground_state": {"method": "r²SCAN", "program": "our DFT code", "energy_above_hull_meV_per_atom": 50, "magnetic_order": "none"}, "notes_on_the_results": {"notes": ["No conductivity was calculated, since the Boltzmann equation needs every phonon to be real.", "There are imaginary modes at 1 of the 7 wavevectors that were calculated. The lowest calculated mode is 51i cm⁻¹ at q = (0, 2/3, 0). It has 66% of its kinetic energy on Ca and 30% on N. So the crystal would distort at 0 K, unless zero-point motion prevents it. Heat can make such a structure stable, which harmonic phonons can't show.", "The remaining notes are on the crystal's structure and ground state.", "The crystal lies 50 meV per atom above another structure of this formula, a measured one (COD 8100807) in space group C2/c."]}, "run_times": {"this_property": ["Our DFT code, r²SCAN single point, 24 runs (12 atoms): from 24 s to 36 s (both of those: 128 k-points) on 4 vCPUs (Intel Xeon), summing to 13 min.", "Our DFT code, r²SCAN single point, 87 runs: from 14 s (24 atoms, 64 k-points) to 1.8 min (36 atoms, 54 k-points) on 16 vCPUs (Intel Xeon), summing to 42 min.", "Our DFT code, r²SCAN DFPT permittivity and Born charges with their ground state (12 atoms, 96 k-points, further k-points of its own for the field's response): 14 s on 16 vCPUs (Intel Xeon).", "phonopy, phonon spectrum and thermal properties from given force constants (12 atoms): 7 s on 4 vCPUs (Intel Xeon).", "phonopy, phonon density of states from given force constants (12 atoms): 3 s on 4 vCPUs (Intel Xeon).", "Together these used 12 vCPU-hours."]}}